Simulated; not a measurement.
{"fragment": "NO", "formula": "NO", "covered_by": "O*, 3 in the cell, or 2.7 a nm²", "face": "CoSi₂(111)", "about": "Part of a network of reactions for the thermal atomic layer deposition of CoSi2 on itself. The slab was cut from the crystal at rev-vdW-DF2's lattice (a = 5.349 Å), and is 10.7 Å thick, with its lowest 50% of atoms held and Si outermost. In rev-vdW-DF2 it had the lowest surface energy of 18 endings of 9 low-index faces that aren't polar, each in its smallest cell, at chemical potentials midway between those of the film's equilibria with its two neighbouring solids. In rev-vdW-DF2's tests of this slab with Cl, CO and an adatom, a finer k-mesh than the energies' moved an energy of adsorption by up to 0.02 eV (1.6%), a wider cell (where the site was the same) by 0.01 eV (1.2%), and more held layers by 0.09 eV (7.5%), where the percentages are of those energies' mean size.", "method": "Plane-wave PAW DFT in our DFT code. rev-vdW-DF2 made the structures and vibrations, from starts that learned potentials proposed, and r²SCAN+rVV10, optB88-vdW and RPBE are single points on those structures. optB88-vdW is close kin to rev-vdW-DF2, so their agreement shows little. RPBE has no dispersion, so it binds large fragments too weakly, to the slab and to each other. A star marks what is adsorbed. Energies are electronic, with no zero-point energy unless they say so. PET-MAD ran with D3 dispersion. The slab is Co36Si72, with its lowest 54 atoms held, in a cell of 1.12 nm² by 25 Å, with a dipole correction. Its k-mesh is 2×2 shifted for structures and 3×3 shifted for energies, which are extrapolated from a Gaussian smearing of 0.2 eV. Each energy had a search for lower electronic states. rev-vdW-DF2's also tested for a magnet, and the other methods have spin only where it found one. In a bond or a structure the slab's atoms are marked (s) and the layer's (l), and z is from the slab's highest atom under the layer alone. Atoms count as bonded within 1.22 times the sum of their covalent radii plus 0.1 Å, and hollows of different stacking aren't told apart. Wavenumbers are with the slab held still, so by the reduced mass the stretch of a bond to one of its atoms is too low, by up to about half where that atom is much the lighter. The layer is held still too, so the stretch of a heavy atom's bond to one of its light atoms can be several times too low. The layer's copies are spectators, and whatever the equation names is added to them. Every structure has that same count, which stay whole on the slab but are arranged anew, and its energy is taken against the layer alone, as its own search arranged it, which needn't be the lowest way. What is added can squeeze the spectators into the rest of a small cell, which can cost more than on a wide face at this coverage. Only a metal atom that is added, bare or in a complex, may bond to spectators, and not if one of its ligands is their like. Any other bond to one counts as another species, and so as another step. Whether such a layer would form, or last at a process's temperature, isn't tested here.", "the_layer_alone_in_rev-vdW-DF2": {"copies_by_their_bonds": {"O to 1 Co and 1 Si": 2, "O to 1 Co and 2 Si": 1}, "it_rebuilds_the_face": "It moves atoms of the slab by up to about 0.9 Å."}, "known_errors": ["Against 9 binding energies of H, O and small molecules on Ru, Rh and Ir, derived from measurements, the mean absolute error was 0.33 eV (29% of the mean size) in rev-vdW-DF2, 0.49 (43%) in r²SCAN+rVV10, 0.33 (29%) in optB88-vdW and 0.29 (25%) in RPBE. In rev-vdW-DF2, all of them were too strong. RPBE's error is mostly that of NH₃ and two alkanes, which it binds too weakly or not at all. In rev-vdW-DF2, 7 differences between them of over 0.2 eV (0.61 on average) were 25% off, and 100% had the right sign. So rev-vdW-DF2 missed our pass mark (0.2 eV and 25%, with differences under 50% off and 85% right in sign). Trends between faces are barely tested. No measured case had a halogen, a precursor or a large ligand, or was on Mo or a compound.", "That check is of clean faces. Among spectators only two values were checked, water's binding among O on Ru and CO's barrier to burning among O on Rh (with 0.44 of a layer, against the measured 0.5), and the mean absolute error was 0.18 eV (20% of the mean size) in rev-vdW-DF2, 0.33 (37%) in r²SCAN+rVV10, 0.18 (21%) in optB88-vdW and 0.27 (30%) in RPBE. These are too few for a pass.", "A lower arrangement may exist. A fragment that is no step's reactant has seldom had such a start.", "Of 161 random states and tops on covered faces, a search twice as long from another seed found one lower by over 0.1 eV for 29 (18%), by 1.12 eV at most, and only a higher one for 25. It found one for 1 of the 2 that had none.", "In 14 random cases with no spin in the narrower cells, VASP's r²SCAN+rVV10 gave the saddles' heights over their two ends within 0.008 eV of this program's on average (1.0% of their mean size), and 0.04 eV at worst."], "search": "The learned potential PET-MAD relaxed 56 starts, and then 32 changes to the lowest. Another learned potential relaxed the lowest again. DFT relaxed 2 of the proposed structures.", "reaction": "NO(g) → NO*", "its_energy_eV": {"covered": {"rev-vdW-DF2": -2.3, "r²SCAN+rVV10": -2.34, "optB88-vdW": -2.36, "RPBE": -1.54, "range": "0.82 eV, 38% of their mean size (0.06 eV without RPBE)", "signs": "agree"}, "clean": {"rev-vdW-DF2": -1.74, "r²SCAN+rVV10": -1.7, "optB88-vdW": -1.73, "RPBE": -1.03}}, "rise_from_the_clean_face_eV": {"rev-vdW-DF2": -0.56, "r²SCAN+rVV10": -0.65, "optB88-vdW": -0.63, "RPBE": -0.51, "range": "0.14 eV, 24% of their mean size (0.09 eV without RPBE)", "signs": "agree"}, "in_rev-vdW-DF2": {"bonded": "N to 1 Co and 2 Si; O to 1 Si", "bonded_on_the_clean_face": "N to 1 Co and 1 Si; O to 1 Si", "bonds_to_the_slab_Å": {"N1–Si(s)": [1.84, 1.91], "N1–Co(s)": [1.98], "O2–Si(s)": [1.76]}, "own_bonds_Å": {"N1–O2": 1.46}, "bader_charge_e": -2.06, "bader_charges_e": {"N1": -1.16, "O2": -0.9}, "work_function_eV": {"the_layer_alone": 5.38, "with_it": 5.5}, "to_the_nearest_spectators_Å": ["N1–O(l) 2.79", "N1–O(l) 3.02", "N1–O(l) 5.08"], "structure_Å": "N1 0.00 0.00 0.46; O2 1.20 -0.69 0.93; Co(s) 0.37 0.28 -1.47; Si(s) -1.40 -0.97 -0.40; Si(s) 0.07 1.81 0.18; Si(s) 2.21 -0.95 -0.49; O(l) -1.46 2.38 0.65; O(l) 1.30 2.72 0.60; O(l) -4.14 2.94 0.51"}, "notes_on_the_results": {"doubts": ["NO*, with the layer, moves an atom of the slab by about 1.07 Å, so it doesn't simply lie on the face as that was cut."]}, "run_times": ["a search for a fragment's layers with the learned potential PET-MAD (126 atoms): 4,763 s on 16 vCPUs (AMD EPYC).", "anneals by molecular dynamics, and relaxations with a learned potential, and not DFT (111 atoms): 139 s on one shared H100.", "relaxations with a learned potential, and not DFT, 2 runs (111 to 113 atoms): 1 s each on one shared H100.", "rev-vdW-DF2 relaxation of a slab in our DFT code, 5 runs (111 to 113 atoms): 63 to 203 s each on 16 vCPUs (AMD EPYC, Intel Xeon).", "rev-vdW-DF2 single point on a slab in our DFT code, with a search for lower electronic states, 3 runs (111 to 113 atoms): 28 to 377 s each on 16 vCPUs (AMD EPYC, Intel Xeon).", "a search for a fragment's poses with the learned potential PET-MAD (110 atoms): 275 s on 16 vCPUs (AMD EPYC).", "a search for a fragment's poses among spectators with the learned potential PET-MAD (113 atoms): 387 s on 16 vCPUs (AMD EPYC).", "r²SCAN+rVV10 single point on a slab in our DFT code, with a search for lower electronic states, 2 runs (111 to 113 atoms): 159 to 160 s each on 16 vCPUs (AMD EPYC).", "optB88-vdW single point on a slab in our DFT code, with a search for lower electronic states, 2 runs (111 to 113 atoms): 40 to 42 s each on 16 vCPUs (AMD EPYC).", "RPBE single point on a slab in our DFT code, with a search for lower electronic states, 2 runs (111 to 113 atoms): 37 to 41 s each on 16 vCPUs (AMD EPYC).", "rev-vdW-DF2 force constants of an adsorbate by finite differences in our DFT code (113 atoms): 473 s on 16 vCPUs (Intel Xeon)."]}